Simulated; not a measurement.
{"pair": "B–Sb", "atomic_numbers": [5, 51], "series": ["Short-range repulsion between B and another atom", "Short-range repulsion between Sb and another atom"], "about": "The energy of two neutral atoms as they're pushed together, over that of the separate atoms in the same method. It sets how an ion scatters and slows in plasma etching, sputtering and implantation. Each value is that of the lowest electronic state found with the nuclei at rest. A real collision can be too fast to stay in that state, and can eject electrons, and in a solid the neighbours change the last few eV.", "method": "All-electron calculations in PySCF, spin-unrestricted, with scalar relativity (spin-free X2C), Gaussian nuclei, density fitting and no spin–orbit coupling. The basis is Dyall's uncontracted all-electron triple-zeta one, to which we added even-tempered diffuse functions, and d and f functions in its gaps. It has no counterpoise correction. Of the functionals, r²SCAN is the main one, and only ωB97M-V has a term for dispersion.", "search": "At each distance r²SCAN searched the spins and the numbers of filled σ, π, δ and φ orbitals, in the like double-zeta basis, with real orbitals and the symmetry C2v. It moved one electron at a time, tried the neighbouring distances' configurations and orbitals, and tried opposite spins on the two atoms. The other methods ranked up to twelve of its configurations within 2 eV of its lowest, in that basis. Its own lowest few and each of theirs were then run in the triple-zeta basis, where each method gives its lowest. They all start from r²SCAN's orbitals, so they can miss a state that it puts higher or lacks, as where Hartree–Fock would part the two spins further, or slide into another of the same symmetry. No solution's stability was tested, so one may be a saddle point, and too high. For each free atom, up to eight within 2 eV were run in every method. A d-block atom was also run from every high-spin filling of its s and d orbitals, and of their hybrids. Under about 100 eV, Hartree–Fock then made a like search of its own for the pair, and gives the lower of its two results. MP2 and CCSD(T) weren't run on that search's states.", "correlated_methods": "CCSD(T) is unrestricted MP2 in the triple-zeta basis, plus the difference between CCSD(T) and MP2 in the double-zeta one, without its highest empty orbitals. For the pair it's the lowest over the configurations that are lowest in r²SCAN, ωB97M-V or MP2. A run with an amplitude over 0.6 has broken down, and isn't counted, for the pair or for an atom. CCSD(T) also needs the same Hartree–Fock determinant in both bases. So under 100 eV it isn't given where a jump in the difference between their MP2 correlation energies suggests otherwise, as at about 0.2% of points. MP2 and CCSD(T) correlate the outer 28 of the 56 electrons, and are given only at distances where a gap still lies between those and the rest. In MP2 tests of four heavy pairs that freeze shallow shells, that raised the repulsion by up to 4% at 20 to 110 eV, and by up to 16% at a few eV.", "formulas": "ZBL, Kr–C and Molière aren't calculations of this pair. They're the general screened Coulomb formulas that simulators of sputtering and implantation use, with the last two on Firsov's screening length, as in SDTrimSP's manual (Mutzke et al., report IPP 2019-02).", "numerical_checks": "A sample of 89 pairs was searched again, about twice as widely. Atoms with open d shells are the hardest to search, and there is one such atom in 39 of those pairs, and two in 14. Of the sample's 1845 distances, the second search was over 0.05 eV lower at 5 (at worst by 0.08 eV, for Mg–La at 2.2 Å, or 4% of its energy of 2.11 eV), and the first at 4 (at worst by 0.12 eV, for Br–Zr at 2 Å, or 7.1% of its energy of -1.67 eV). At 24 test geometries of 12 pairs, a much finer grid, exact integrals on the same density, and dropping fewer nearly dependent functions each moved r²SCAN's repulsion by at most 0.004 eV, and at most 0.7%.", "lab_check": "This sort of pair hasn't been checked against measurements, which we have only for pairs of noble gases. Pairs of noble gases missed our check against 26 curves of 14 pairs, which were fitted to the scattering of fast beams between 1954 and 1974, and mostly come from one review (Leonas, Sov. Phys. Usp. 15, 266 (1973)). At the middles of those curves, from 0.4 to 78 eV, r²SCAN's closest approach is off by a mean 5.4% (the mark was 5%, the signed mean is +3.7% and the worst 13%), CCSD(T)'s by 5.4% and the ZBL formula's by 9.7%. In its changes between pairs, of a mean 0.61 Å, r²SCAN is off by 21% (the mark was a third), with the right sign in 219 of the 222 over 0.1 Å.", "free_atoms_in_r²SCAN": {"B": {"spin": 1, "highest_filled_level_eV": -4.58}, "Sb": {"spin": 3, "highest_filled_level_eV": -5.83}}, "energies_eV": [{"distance_Å": 0.125, "r²SCAN": 11575.2, "LDA": 11566.6, "PBE0": 11573.5, "ωB97M-V": 11575.5, "Hartree–Fock": 11580.5, "MP2": 11575.7, "CCSD(T)": 11576.4, "ZBL": 11853.1, "Kr–C": 11583.3, "Molière": 11095.2}, {"distance_Å": 0.15, "r²SCAN": 8438.4, "LDA": 8429.9, "PBE0": 8436.9, "ωB97M-V": 8438.5, "Hartree–Fock": 8446.2, "MP2": 8440.1, "CCSD(T)": 8440.9, "ZBL": 8581.0, "Kr–C": 8365.9, "Molière": 8028.7}, {"distance_Å": 0.2, "r²SCAN": 4963.8, "LDA": 4955.6, "PBE0": 4962.9, "ωB97M-V": 4964.4, "Hartree–Fock": 4972.2, "MP2": 4966.6, "CCSD(T)": 4967.4, "ZBL": 4942.8, "Kr–C": 4826.7, "Molière": 4670.7}, {"distance_Å": 0.25, "r²SCAN": 3117.0, "LDA": 3110.0, "PBE0": 3116.3, "ωB97M-V": 3117.3, "Hartree–Fock": 3123.7, "MP2": 3118.5, "CCSD(T)": 3119.2, "ZBL": 3091.5, "Kr–C": 3037.8, "Molière": 2991.1}, {"distance_Å": 0.3, "r²SCAN": 2049.9, "LDA": 2043.8, "PBE0": 2049.3, "ωB97M-V": 2050.1, "Hartree–Fock": 2055.4, "MP2": 2050.4, "CCSD(T)": 2051.0, "ZBL": 2043.5, "Kr–C": 2022.4, "Molière": 2044.1}, {"distance_Å": 0.35, "r²SCAN": 1412.6, "LDA": 1406.9, "PBE0": 1412.2, "ωB97M-V": 1412.8, "Hartree–Fock": 1417.7, "MP2": 1412.7, "CCSD(T)": 1413.4, "ZBL": 1407.0, "Kr–C": 1400.9, "Molière": 1462.5}, {"distance_Å": 0.4, "r²SCAN": 1016.0, "LDA": 1010.5, "PBE0": 1015.6, "ωB97M-V": 1016.3, "Hartree–Fock": 1020.9, "MP2": 1016.1, "CCSD(T)": 1016.7, "ZBL": 1000.2, "Kr–C": 999.8, "Molière": 1081.6}, {"distance_Å": 0.45, "r²SCAN": 753.6, "LDA": 748.4, "PBE0": 753.3, "ωB97M-V": 754.0, "Hartree–Fock": 758.6, "MP2": 754.0, "CCSD(T)": 754.5, "ZBL": 729.5, "Kr–C": 730.7, "Molière": 819.6}, {"distance_Å": 0.5, "r²SCAN": 567.3, "LDA": 562.4, "PBE0": 567.0, "ωB97M-V": 567.7, "Hartree–Fock": 572.3, "MP2": 567.7, "CCSD(T)": 568.3, "ZBL": 543.5, "Kr–C": 544.6, "Molière": 632.5}, {"distance_Å": 0.6, "r²SCAN": 325.9, "LDA": 321.8, "PBE0": 325.6, "ωB97M-V": 326.2, "Hartree–Fock": 330.2, "MP2": 325.8, "CCSD(T)": 326.5, "ZBL": 317.4, "Kr–C": 317.1, "Molière": 391.6}, {"distance_Å": 0.7, "r²SCAN": 191.8, "LDA": 188.5, "PBE0": 191.7, "ωB97M-V": 192.0, "Hartree–Fock": 195.5, "MP2": 191.4, "CCSD(T)": 192.2, "ZBL": 195.1, "Kr–C": 194.1, "Molière": 251.1}, {"distance_Å": 0.8, "r²SCAN": 117.1, "LDA": 114.3, "PBE0": 117.1, "ωB97M-V": 117.3, "Hartree–Fock": 120.5, "MP2": 116.7, "CCSD(T)": 117.4, "ZBL": 124.6, "Kr–C": 123.4, "Molière": 164.9}, {"distance_Å": 0.9, "r²SCAN": 73.95, "LDA": 71.51, "PBE0": 73.96, "ωB97M-V": 74.08, "Hartree–Fock": 77.28, "MP2": 73.5, "CCSD(T)": 74.22, "ZBL": 82.02, "Kr–C": 80.87, "Molière": 110.2}, {"distance_Å": 1.0, "r²SCAN": 47.73, "LDA": 45.52, "PBE0": 47.75, "ωB97M-V": 47.84, "Hartree–Fock": 51.0, "MP2": 47.27, "CCSD(T)": 47.94, "ZBL": 55.27, "Kr–C": 54.23, "Molière": 74.55}, {"distance_Å": 1.1, "r²SCAN": 30.89, "LDA": 28.86, "PBE0": 30.92, "ωB97M-V": 31.01, "Hartree–Fock": 34.14, "MP2": 30.46, "CCSD(T)": 31.07, "ZBL": 37.98, "Kr–C": 37.04, "Molière": 50.97}, {"distance_Å": 1.2, "r²SCAN": 19.57, "LDA": 17.68, "PBE0": 19.61, "ωB97M-V": 19.72, "Hartree–Fock": 22.81, "MP2": 19.2, "CCSD(T)": 19.73, "ZBL": 26.55, "Kr–C": 25.66, "Molière": 35.14}, {"distance_Å": 1.3, "r²SCAN": 11.79, "LDA": 10.02, "PBE0": 11.84, "ωB97M-V": 11.96, "Hartree–Fock": 14.98, "MP2": 11.49, "CCSD(T)": 11.93, "ZBL": 18.85, "Kr–C": 17.98, "Molière": 24.4}, {"distance_Å": 1.4, "r²SCAN": 6.465, "LDA": 4.792, "PBE0": 6.514, "ωB97M-V": 6.657, "Hartree–Fock": 9.586, "MP2": 6.218, "CCSD(T)": 6.575, "ZBL": 13.56, "Kr–C": 12.72, "Molière": 17.04}, {"distance_Å": 1.5, "r²SCAN": 2.903, "LDA": 1.325, "PBE0": 2.961, "ωB97M-V": 3.119, "Hartree–Fock": 5.948, "MP2": 2.686, "CCSD(T)": 2.989, "ZBL": 9.883, "Kr–C": 9.064, "Molière": 11.96}, {"distance_Å": 1.6, "r²SCAN": 0.622, "LDA": -0.876, "PBE0": 0.691, "ωB97M-V": 0.864, "Hartree–Fock": 3.159, "MP2": 0.411, "CCSD(T)": 0.683, "ZBL": 7.287, "Kr–C": 6.499, "Molière": 8.437}, {"distance_Å": 1.8, "r²SCAN": -1.773, "LDA": -2.856, "PBE0": -1.669, "ωB97M-V": -1.417, "Hartree–Fock": 0.166, "MP2": -1.729, "CCSD(T)": -1.463, "ZBL": 4.09, "Kr–C": 3.39, "Molière": 4.243}, {"distance_Å": 2.0, "r²SCAN": -2.6, "LDA": -3.485, "PBE0": -2.468, "ωB97M-V": -2.189, "Hartree–Fock": -0.719, "MP2": -2.07, "CCSD(T)": -2.066, "ZBL": 2.383, "Kr–C": 1.795, "Molière": 2.161}], "closest_approach": {"about": "The turning point of a head-on collision with that energy in the centre-of-mass frame, by interpolating each method's energies.", "values": [{"energy_eV": 1, "distance_Å": {"r²SCAN": 1.58, "LDA": 1.512, "PBE0": 1.583, "ωB97M-V": 1.592, "Hartree–Fock": 1.717, "MP2": 1.568, "CCSD(T)": 1.582, "ZBL": 2.348, "Kr–C": 2.187, "Molière": 2.232}, "formulas'_errors_in_%_of_r²SCAN's_distance": {"ZBL": 48.7, "Kr–C": 38.5, "Molière": 41.3}, "of_the_methods_but_Hartree–Fock": {"spread_in_%_of_r²SCAN's_distance": 5.1, "against_ZBL": "all stop the atoms closer together"}}, {"energy_eV": 3, "distance_Å": {"r²SCAN": 1.497, "LDA": 1.446, "PBE0": 1.499, "ωB97M-V": 1.504, "Hartree–Fock": 1.607, "MP2": 1.489, "CCSD(T)": 1.5, "ZBL": 1.913, "Kr–C": 1.838, "Molière": 1.902}, "formulas'_errors_in_%_of_r²SCAN's_distance": {"ZBL": 27.8, "Kr–C": 22.8, "Molière": 27.1}, "of_the_methods_but_Hartree–Fock": {"spread_in_%_of_r²SCAN's_distance": 3.9, "against_ZBL": "all stop the atoms closer together"}}, {"energy_eV": 10, "distance_Å": {"r²SCAN": 1.33, "LDA": 1.3, "PBE0": 1.33, "ωB97M-V": 1.333, "Hartree–Fock": 1.391, "MP2": 1.325, "CCSD(T)": 1.332, "ZBL": 1.496, "Kr–C": 1.471, "Molière": 1.551}, "formulas'_errors_in_%_of_r²SCAN's_distance": {"ZBL": 12.5, "Kr–C": 10.6, "Molière": 16.7}, "of_the_methods_but_Hartree–Fock": {"spread_in_%_of_r²SCAN's_distance": 2.4, "against_ZBL": "all stop the atoms closer together"}}, {"energy_eV": 30, "distance_Å": {"r²SCAN": 1.107, "LDA": 1.092, "PBE0": 1.107, "ωB97M-V": 1.108, "Hartree–Fock": 1.132, "MP2": 1.103, "CCSD(T)": 1.108, "ZBL": 1.165, "Kr–C": 1.157, "Molière": 1.243}, "formulas'_errors_in_%_of_r²SCAN's_distance": {"ZBL": 5.3, "Kr–C": 4.6, "Molière": 12.3}, "of_the_methods_but_Hartree–Fock": {"spread_in_%_of_r²SCAN's_distance": 1.5, "against_ZBL": "all stop the atoms closer together"}}, {"energy_eV": 100, "distance_Å": {"r²SCAN": 0.834, "LDA": 0.828, "PBE0": 0.834, "ωB97M-V": 0.834, "Hartree–Fock": 0.841, "MP2": 0.833, "CCSD(T)": 0.834, "ZBL": 0.852, "Kr–C": 0.849, "Molière": 0.925}, "formulas'_errors_in_%_of_r²SCAN's_distance": {"ZBL": 2.2, "Kr–C": 1.8, "Molière": 10.9}, "of_the_methods_but_Hartree–Fock": {"spread_in_%_of_r²SCAN's_distance": 0.8, "against_ZBL": "all stop the atoms closer together"}}, {"energy_eV": 300, "distance_Å": {"r²SCAN": 0.615, "LDA": 0.613, "PBE0": 0.615, "ωB97M-V": 0.616, "Hartree–Fock": 0.618, "MP2": 0.615, "CCSD(T)": 0.616, "ZBL": 0.611, "Kr–C": 0.611, "Molière": 0.659}, "formulas'_errors_in_%_of_r²SCAN's_distance": {"ZBL": -0.7, "Kr–C": -0.7, "Molière": 7.1}, "of_the_methods_but_Hartree–Fock": {"spread_in_%_of_r²SCAN's_distance": 0.5, "against_ZBL": "all stop the atoms farther apart"}}, {"energy_eV": 1000, "distance_Å": {"r²SCAN": 0.4025, "LDA": 0.4017, "PBE0": 0.4025, "ωB97M-V": 0.4026, "Hartree–Fock": 0.4033, "MP2": 0.4026, "CCSD(T)": 0.4027, "ZBL": 0.4, "Kr–C": 0.4, "Molière": 0.4138}, "formulas'_errors_in_%_of_r²SCAN's_distance": {"ZBL": -0.6, "Kr–C": -0.6, "Molière": 2.8}, "of_the_methods_but_Hartree–Fock": {"spread_in_%_of_r²SCAN's_distance": 0.2, "against_ZBL": "all stop the atoms farther apart"}}, {"energy_eV": 3000, "distance_Å": {"r²SCAN": 0.2544, "LDA": 0.2541, "PBE0": 0.2543, "ωB97M-V": 0.2544, "Hartree–Fock": 0.2546, "MP2": 0.2544, "CCSD(T)": 0.2545, "ZBL": 0.2534, "Kr–C": 0.2515, "Molière": 0.2496}, "formulas'_errors_in_%_of_r²SCAN's_distance": {"ZBL": -0.4, "Kr–C": -1.1, "Molière": -1.9}, "of_the_methods_but_Hartree–Fock": {"spread_in_%_of_r²SCAN's_distance": 0.1, "against_ZBL": "all stop the atoms farther apart"}}]}, "momentum_transfer_cross_section": {"about": "The classical scattering integral of 1 − cos θ over the impact area, at that energy in the centre-of-mass frame, by our own quadrature. A calculated curve counts only where it's positive, so the pair's attraction is left out. The nuclear stopping is the energy that the moving atom loses to one at rest, integrated over the impact area, and so is that area times half its loss in a head-on collision. It's for the elements' mean masses, and leaves out electronic stopping.", "values": [{"energy_eV": 100, "area_Å²": {"r²SCAN": 2.66, "LDA": 2.62, "PBE0": 2.66, "ωB97M-V": 2.66, "Hartree–Fock": 2.72, "MP2": 2.65, "CCSD(T)": 2.67, "ZBL": 2.79, "Kr–C": 2.77, "Molière": 3.26}, "formulas'_errors_in_%_of_r²SCAN's_area": {"ZBL": 4.7, "Kr–C": 4.0, "Molière": 22.5}, "nuclear_stopping": {"B on Sb": {"energy_in_the_laboratory_eV": 109, "eV_Å²": {"r²SCAN": 43.4, "ZBL": 45.5}}, "Sb on B": {"energy_in_the_laboratory_eV": 1226, "eV_Å²": {"r²SCAN": 489.0, "ZBL": 512.0}}}}, {"energy_eV": 300, "area_Å²": {"r²SCAN": 1.49, "LDA": 1.47, "PBE0": 1.49, "ωB97M-V": 1.49, "Hartree–Fock": 1.5, "MP2": 1.49, "CCSD(T)": 1.49, "ZBL": 1.49, "Kr–C": 1.49, "Molière": 1.76}, "formulas'_errors_in_%_of_r²SCAN's_area": {"ZBL": 0.4, "Kr–C": 0.2, "Molière": 18.4}, "nuclear_stopping": {"B on Sb": {"energy_in_the_laboratory_eV": 327, "eV_Å²": {"r²SCAN": 72.8, "ZBL": 73.1}}, "Sb on B": {"energy_in_the_laboratory_eV": 3679, "eV_Å²": {"r²SCAN": 820.0, "ZBL": 823.0}}}}, {"energy_eV": 1000, "area_Å²": {"r²SCAN": 0.694, "LDA": 0.691, "PBE0": 0.694, "ωB97M-V": 0.695, "Hartree–Fock": 0.697, "MP2": 0.695, "CCSD(T)": 0.695, "ZBL": 0.676, "Kr–C": 0.676, "Molière": 0.757}, "formulas'_errors_in_%_of_r²SCAN's_area": {"ZBL": -2.7, "Kr–C": -2.6, "Molière": 9.0}, "nuclear_stopping": {"B on Sb": {"energy_in_the_laboratory_eV": 1089, "eV_Å²": {"r²SCAN": 113.0, "ZBL": 110.0}}, "Sb on B": {"energy_in_the_laboratory_eV": 12264, "eV_Å²": {"r²SCAN": 1280.0, "ZBL": 1240.0}}}}, {"energy_eV": 3000, "area_Å²": {"r²SCAN": 0.294, "LDA": 0.293, "PBE0": 0.293, "ωB97M-V": 0.294, "Hartree–Fock": 0.294, "MP2": 0.294, "CCSD(T)": 0.294, "ZBL": 0.291, "Kr–C": 0.289, "Molière": 0.297}, "formulas'_errors_in_%_of_r²SCAN's_area": {"ZBL": -1.0, "Kr–C": -1.6, "Molière": 1.2}, "nuclear_stopping": {"B on Sb": {"energy_in_the_laboratory_eV": 3266, "eV_Å²": {"r²SCAN": 144.0, "ZBL": 142.0}}, "Sb on B": {"energy_in_the_laboratory_eV": 36791, "eV_Å²": {"r²SCAN": 1620.0, "ZBL": 1600.0}}}}]}, "electronic_states": {"about": "In r²SCAN. The screening is the energy as a share of the bare nuclei's repulsion. The spin is the excess of electrons with one spin over those with the other, or 2S. Where S² is well over S(S + 1), the determinant mixes several spin states, and its spin needn't be the true ground state's. Other methods' spins are given where their lowest configuration's differs. A dipole is positive if the second atom's end is. The next configuration's energy is over the lowest's, and is given only where one that was run lies within 1 eV. It has to differ in its numbers of σ, π, δ or φ electrons, or of doubly filled orbitals.", "values": [{"distance_Å": 0.125, "screening": 0.394, "electrons": "24 σ, 24 π, 8 δ", "spin": 0, "S²": 0.56, "highest_filled_level_eV": -1.52, "dipole_D": 1.42, "spin_in_other_methods": {"Hartree–Fock": 2, "MP2": 2, "CCSD(T)": 2}, "next_configuration_eV": 0.54, "starts_tried": 11}, {"distance_Å": 0.15, "screening": 0.345, "electrons": "24 σ, 24 π, 8 δ", "spin": 0, "S²": 0.0, "highest_filled_level_eV": -5.79, "dipole_D": -0.5, "starts_tried": 6}, {"distance_Å": 0.2, "screening": 0.27, "electrons": "24 σ, 24 π, 8 δ", "spin": 0, "S²": 0.0, "highest_filled_level_eV": -8.15, "dipole_D": -0.27, "starts_tried": 6}, {"distance_Å": 0.25, "screening": 0.212, "electrons": "24 σ, 24 π, 8 δ", "spin": 0, "S²": 0.0, "highest_filled_level_eV": -7.94, "dipole_D": -0.16, "starts_tried": 5}, {"distance_Å": 0.3, "screening": 0.167, "electrons": "24 σ, 24 π, 8 δ", "spin": 0, "S²": 0.0, "highest_filled_level_eV": -7.28, "dipole_D": -0.33, "starts_tried": 5}, {"distance_Å": 0.35, "screening": 0.135, "electrons": "24 σ, 24 π, 8 δ", "spin": 0, "S²": 0.0, "highest_filled_level_eV": -6.82, "dipole_D": -0.85, "starts_tried": 5}, {"distance_Å": 0.4, "screening": 0.111, "electrons": "24 σ, 24 π, 8 δ", "spin": 0, "S²": 0.0, "highest_filled_level_eV": -6.68, "dipole_D": -1.61, "starts_tried": 5}, {"distance_Å": 0.45, "screening": 0.0924, "electrons": "24 σ, 24 π, 8 δ", "spin": 0, "S²": 0.0, "highest_filled_level_eV": -7.54, "dipole_D": -1.84, "starts_tried": 5}, {"distance_Å": 0.5, "screening": 0.0772, "electrons": "24 σ, 24 π, 8 δ", "spin": 0, "S²": 0.0, "highest_filled_level_eV": -7.31, "dipole_D": -1.32, "starts_tried": 5}, {"distance_Å": 0.6, "screening": 0.0533, "electrons": "24 σ, 24 π, 8 δ", "spin": 0, "S²": 0.0, "highest_filled_level_eV": -7.4, "dipole_D": -0.59, "starts_tried": 5}, {"distance_Å": 0.7, "screening": 0.0366, "electrons": "24 σ, 24 π, 8 δ", "spin": 0, "S²": 0.0, "highest_filled_level_eV": -7.64, "dipole_D": -0.04, "starts_tried": 5}, {"distance_Å": 0.8, "screening": 0.0255, "electrons": "24 σ, 24 π, 8 δ", "spin": 0, "S²": 0.0, "highest_filled_level_eV": -7.86, "dipole_D": 0.49, "starts_tried": 5}, {"distance_Å": 0.9, "screening": 0.0181, "electrons": "24 σ, 24 π, 8 δ", "spin": 0, "S²": 0.0, "highest_filled_level_eV": -7.98, "dipole_D": 0.89, "starts_tried": 5}, {"distance_Å": 1.0, "screening": 0.013, "electrons": "24 σ, 24 π, 8 δ", "spin": 0, "S²": 0.0, "highest_filled_level_eV": -7.85, "dipole_D": 1.08, "starts_tried": 5}, {"distance_Å": 1.1, "screening": 0.00925, "electrons": "24 σ, 24 π, 8 δ", "spin": 0, "S²": 0.0, "highest_filled_level_eV": -7.75, "dipole_D": 1.04, "starts_tried": 5}, {"distance_Å": 1.2, "screening": 0.0064, "electrons": "24 σ, 24 π, 8 δ", "spin": 0, "S²": 0.0, "highest_filled_level_eV": -7.48, "dipole_D": 0.83, "starts_tried": 5}, {"distance_Å": 1.3, "screening": 0.00418, "electrons": "24 σ, 24 π, 8 δ", "spin": 0, "S²": 0.0, "highest_filled_level_eV": -7.17, "dipole_D": 0.58, "starts_tried": 7}, {"distance_Å": 1.4, "screening": 0.00247, "electrons": "24 σ, 24 π, 8 δ", "spin": 0, "S²": 0.0, "highest_filled_level_eV": -6.87, "dipole_D": 0.37, "starts_tried": 7}, {"distance_Å": 1.5, "screening": 0.00119, "electrons": "24 σ, 24 π, 8 δ", "spin": 0, "S²": 0.0, "highest_filled_level_eV": -6.6, "dipole_D": 0.24, "starts_tried": 8}, {"distance_Å": 1.6, "screening": 0.000271, "electrons": "24 σ, 24 π, 8 δ", "spin": 0, "S²": 0.0, "highest_filled_level_eV": -6.36, "dipole_D": 0.18, "spin_in_other_methods": {"Hartree–Fock": 2}, "next_configuration_eV": 0.51, "starts_tried": 8}, {"distance_Å": 1.8, "screening": -0.000869, "electrons": "25 σ, 23 π, 8 δ", "spin": 2, "S²": 2.02, "highest_filled_level_eV": -5.88, "dipole_D": 0.78, "spin_in_other_methods": {"LDA": 0, "MP2": 0, "CCSD(T)": 0}, "next_configuration_eV": 0.3, "starts_tried": 15}, {"distance_Å": 2.0, "screening": -0.00142, "electrons": "25 σ, 23 π, 8 δ", "spin": 2, "S²": 2.02, "highest_filled_level_eV": -5.54, "dipole_D": 0.68, "spin_in_other_methods": {"Hartree–Fock": 0, "MP2": 0}, "next_configuration_eV": 0.84, "starts_tried": 17}]}, "convergence_with_the_basis": [{"distance_Å": 0.25, "r²SCAN_eV": {"double_zeta": 3122.8, "triple_zeta": 3117.0, "quadruple_zeta": 3115.9}, "triple_over_quadruple_in_%": 0.0}, {"distance_Å": 0.6, "r²SCAN_eV": {"double_zeta": 329.1, "triple_zeta": 325.9, "quadruple_zeta": 325.5}, "triple_over_quadruple_in_%": 0.1}, {"distance_Å": 1.1, "r²SCAN_eV": {"double_zeta": 31.51, "triple_zeta": 30.89, "quadruple_zeta": 30.79}, "triple_over_quadruple_in_%": 0.3}, {"distance_Å": 1.5, "r²SCAN_eV": {"double_zeta": 3.062, "triple_zeta": 2.903, "quadruple_zeta": 2.878}, "triple_over_quadruple_in_%": 0.9}], "against_VASP": {"about": "How close VASP's PAW files can come. These are other runs than those above: r²SCAN without spin and with Fermi smearing of 0.3 eV, for the pair and its atoms, so that both codes treat spin and occupations alike. The values are free energies. VASP had its PBE-made files, a cubic box of 11 Å and the stated cutoff. Its error is against PySCF with all electrons, and includes those of its frozen cores, its overlapping spheres, its cutoff and its box, and that of PySCF's basis. The box's reached 3.5% in tests with Cs, at 3 eV. VASP's error is given as a percentage only where the all-electron repulsion is over 3 eV. A null is a run that didn't converge or finish, as VASP's may not where its spheres overlap far.", "values": [{"distance_Å": 0.7, "all_electrons_eV": 191.1, "VASP_eV": {"B and Sb at 400 eV": 111.1, "B_h_GW and Sb_sv_GW at 900 eV": 148.5}, "error_in_%": {"B and Sb at 400 eV": -41.9, "B_h_GW and Sb_sv_GW at 900 eV": -22.3}}, {"distance_Å": 0.8, "all_electrons_eV": 116.3, "VASP_eV": {"B and Sb at 400 eV": 81.78, "B_h_GW and Sb_sv_GW at 900 eV": 96.95}, "error_in_%": {"B and Sb at 400 eV": -29.7, "B_h_GW and Sb_sv_GW at 900 eV": -16.7}}, {"distance_Å": 0.9, "all_electrons_eV": 73.19, "VASP_eV": {"B and Sb at 400 eV": 59.86, "B_h_GW and Sb_sv_GW at 900 eV": 65.78}, "error_in_%": {"B and Sb at 400 eV": -18.2, "B_h_GW and Sb_sv_GW at 900 eV": -10.1}}, {"distance_Å": 1.0, "all_electrons_eV": 46.96, "VASP_eV": {"B and Sb at 400 eV": 42.87, "B_h_GW and Sb_sv_GW at 900 eV": 44.89}, "error_in_%": {"B and Sb at 400 eV": -8.7, "B_h_GW and Sb_sv_GW at 900 eV": -4.4}}, {"distance_Å": 1.1, "all_electrons_eV": 30.12, "VASP_eV": {"B and Sb at 400 eV": 29.52, "B_h_GW and Sb_sv_GW at 900 eV": 29.81}, "error_in_%": {"B and Sb at 400 eV": -2.0, "B_h_GW and Sb_sv_GW at 900 eV": -1.0}}, {"distance_Å": 1.2, "all_electrons_eV": 18.8, "VASP_eV": {"B and Sb at 400 eV": 19.21, "B_h_GW and Sb_sv_GW at 900 eV": 18.81}, "error_in_%": {"B and Sb at 400 eV": 2.2, "B_h_GW and Sb_sv_GW at 900 eV": 0.1}}, {"distance_Å": 1.3, "all_electrons_eV": 11.02, "VASP_eV": {"B and Sb at 400 eV": 11.54, "B_h_GW and Sb_sv_GW at 900 eV": 11.02}, "error_in_%": {"B and Sb at 400 eV": 4.7, "B_h_GW and Sb_sv_GW at 900 eV": 0.0}}, {"distance_Å": 1.4, "all_electrons_eV": 5.68, "VASP_eV": {"B and Sb at 400 eV": 6.085, "B_h_GW and Sb_sv_GW at 900 eV": 5.657}, "error_in_%": {"B and Sb at 400 eV": 7.1, "B_h_GW and Sb_sv_GW at 900 eV": -0.4}}, {"distance_Å": 1.5, "all_electrons_eV": 2.081, "VASP_eV": {"B and Sb at 400 eV": 2.361, "B_h_GW and Sb_sv_GW at 900 eV": 2.057}}, {"distance_Å": 1.6, "all_electrons_eV": -0.275, "VASP_eV": {"B and Sb at 400 eV": -0.087, "B_h_GW and Sb_sv_GW at 900 eV": -0.293}}, {"distance_Å": 1.8, "all_electrons_eV": -2.65, "VASP_eV": {"B and Sb at 400 eV": -2.57, "B_h_GW and Sb_sv_GW at 900 eV": -2.658}}]}, "run_times": ["a free atom's levels in PySCF, in r²SCAN and then Hartree–Fock, to choose its frozen core, 2 runs (1 atoms): 2 to 17 s each on 16 vCPUs (AMD EPYC).", "all-electron runs of a free atom in PySCF: a search of its configurations in r²SCAN, and then LDA, PBE0, ωB97M-V, Hartree–Fock, MP2 and CCSD(T), 2 runs (1 atoms): 6 to 54 s each on 16 vCPUs (AMD EPYC).", "all-electron runs of the pair at each distance in PySCF: a search of its configurations in r²SCAN, and then LDA, PBE0, ωB97M-V, Hartree–Fock, MP2 and CCSD(T) (2 atoms): 1,484 s on 32 vCPUs (AMD EPYC).", "a search of the pair's configurations, in all-electron Hartree–Fock in PySCF (2 atoms): 331 s on 16 vCPUs (AMD EPYC).", "all-electron r²SCAN single points without spin in PySCF, of the pair and its atoms (2 atoms): 57 s on 16 vCPUs (Intel Xeon)."]}